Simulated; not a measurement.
{"formula": "Cs5As2Cl2", "space_group": "Cmce", "property": "orbital make-up of the electronic states", "method": {"name": "r²SCAN+rVV10, with Löwdin's projections of the states", "program": "our DFT code", "known_error": "In our tests on 61 crystals, our DFT code and VASP agreed within 0.05 eV on a centre and 1 point on a share nine times in ten, but another choice of orbitals often changes a share by 10 to 60% of itself, and typically moves a centre by 0.1 eV, or by 0.3 for an early metal's d and 0.7 for a metal's p."}, "notes": ["Our DFT code projects the states on free atoms' orbitals, made orthogonal by Löwdin's method, and our own script averages over energy, so counts and shares are approximate.", "A shell's centre is the mean energy of the middle 80% of its filled states, over all its element's atoms, and its marks are the means around their 10% and 90% points. Its count includes its share of the bonds, so a formally empty shell has one too.", "Energies are from the valence-band top, and states are counted down to −17 eV. A shell may have gaps between its marks, so its centre is a mean and needn't be a level. Weight in a distant band can pull a mark far out, and the centre too.", "The shares of the highest filled and the lowest empty state are means over any states that are degenerate with them. Those within 0.3 eV can differ, since a flatter band nearby can outweigh that state.", "The rest of the states lies in shells that aren't named, such as most elements' outer s, or in no orbital, as between the atoms. Most metals' empty p shells aren't projected on, so their neighbours' counts and shares take in part of that weight.", "The empty d shell of Cs isn't projected on, so the other atoms' shares take in part of that weight.", "These states are calculated without spin–orbit coupling, which would split Cs 5p.", "The remaining notes are on the crystal's structure and ground state.", "r²SCAN+rVV10 can choose the wrong magnetic order, or give one to a crystal that really has none."], "caution": "The crystal's structure or ground state is in some doubt; see the notes after the results.", "values": {"filled_shells": {"Cs 5p": {"electrons_per_atom": 6.0, "centre_eV": -9.91, "lower_mark_eV": -10.4, "upper_mark_eV": -9.6}, "As 4s": {"electrons_per_atom": 1.7, "centre_eV": -9.78, "lower_mark_eV": -11.9, "upper_mark_eV": -7.7}, "As 4p": {"electrons_per_atom": 4.2, "centre_eV": -1.6, "lower_mark_eV": -4.5, "upper_mark_eV": -0.1}, "Cl 3p": {"electrons_per_atom": 5.8, "centre_eV": -4.53, "lower_mark_eV": -4.7, "upper_mark_eV": -4.4}}, "shares_within_0.3_eV_of_the_valence_band_top_percent": {"As 4p": 84, "the rest": 16}, "shares_within_0.3_eV_of_the_conduction_band_bottom_percent": {"As 4p": 85, "the rest": 15}, "shares_of_the_highest_filled_state_percent": {"As 4p": 85, "the rest": 15}, "shares_of_the_lowest_empty_state_percent": {"As 4p": 80, "the rest": 19}}, "structure": {"cell": {"a": 18.199, "b": 8.901, "c": 8.928}, "sites": [["Cs", "4a", 0, 0, 0], ["Cs", "16g", 0.1446, 0.1755, 0.3266], ["As", "8f", 0, 0.095, 0.595], ["Cl", "8d", 0.2027, 0, 0]], "relaxed_in": "r²SCAN+rVV10", "starting_structure": "a calculated one from the Alexandria database"}, "ground_state": {"method": "r²SCAN+rVV10", "program": "our DFT code", "energy_above_hull_meV_per_atom": 16, "magnetic_order": "antiferromagnetic"}, "notes_on_the_results": {"notes": ["The highest energy at which Cs 5p holds most of the states is −9.34 eV, and the next band begins 0.90 eV above that.", "The remaining notes are on the crystal's structure and ground state.", "In r²SCAN+rVV10, a gap as narrow as this crystal's is often half the real one, or less."]}, "run_times": {"this_property": ["Our DFT code, r²SCAN+rVV10 single point with density of states (36 atoms, 36 k-points, 150-point k-mesh for the density of states, spin-polarised): 5.8 min on 16 vCPUs (AMD EPYC)."]}}